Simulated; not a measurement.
{"formula": "PdSBr2", "space_group": "P-1", "property": "relaxed structure and formation energy", "method": {"name": "r²SCAN+rVV10", "program": "dft", "known_error": "On crystals of molecules or chains in our tests, it missed measured formation enthalpies by 0.07 eV per atom and volumes by 3% on average. Its competing phases and elements may have used any of our builds. Put on one zero, their energies agreed within 0.13 meV per atom in nine of ten, but about one magnetic run in fifty ended in another state."}, "notes": ["The hull is built from a list of measured and predicted phases of these elements, in the same method. Most of those were relaxed by a learned potential and then loosely by DFT, which in a few left the potential's cell as it was.", "In our tests the cohesive energies of 22 transition metals missed by 0.4 eV per atom on average, and a compound carries its elements' errors in proportion.", "A label such as Br1 counts that element's sites, in the structure's order.", "Our list of phases has no other structure of this formula, so none was compared.", "In our tests on compounds of Rh, Ir, Pd, Pt or Au with oxygen or a halogen, the gap in r²SCAN+rVV10 was typically 30 to 50% narrower than HSE06's, which may itself be too wide."], "structure": {"cell": {"a": 4.075, "b": 6.647, "c": 8.346, "alpha": 104.78, "beta": 107.33, "gamma": 101.68}, "sites": [["Pd", "2i", 0.2489, 0.2396, 0.5006], ["S", "2i", 0.2973, 0.0152, 0.6666], ["Br", "2i", 0.2544, 0.1968, 0.9208], ["Br", "2i", 0.1793, 0.4593, 0.2941]], "relaxed_in": "r²SCAN+rVV10", "before_relaxation": {"source": "a calculated one, made by putting other elements into a structure from the Materials Project or the Crystallography Open Database and relaxing it with the learned potential PET-OMat", "space_group": "P-1", "cell": {"a": 4.608, "b": 6.969, "c": 9.036, "alpha": 103.6, "beta": 104.38, "gamma": 107.4}, "sites": [["Pd", "2i", 0.2442, 0.2421, 0.4999], ["S", "2i", 0.2524, 0.0193, 0.6481], ["Br", "2i", 0.2253, 0.1859, 0.8856], ["Br", "2i", 0.2283, 0.4599, 0.3127]]}}, "values": {"formation_energy_eV_per_atom": -0.3, "energy_above_hull_meV_per_atom": 28, "cohesive_energy_eV_per_atom": 2.92, "band_gap_eV": 1.27, "gap_is_direct": false, "least_direct_gap_eV": 1.43, "density_g_per_cm3": 4.98, "volume_Å3_per_atom": 24.87, "magnetic_order": "none", "dimensions_of_bonding": 1, "is_polar": false, "nearest_neighbours_Å": {"S–Br": 2.23, "Pd–S": 2.28, "Pd–Br": 2.52}, "neighbours": {"Pd": "3 S (2 at 2.28 and 1 at 3.14 Å) and 3 Br (2 at 2.52 and 1 at 3.38 Å) [PdS₂Br₂ square, angles 83 to 96°; 2 more Br at 3.58 to 3.62 Å]", "S": "1 Br at 2.23 Å and 3 Pd (2 at 2.28 and 1 at 3.14 Å)", "Br1": "1 S at 2.23 Å", "Br2": "3 Pd (2 at 2.52 and 1 at 3.38 Å, the nearest two 93° apart)"}, "shortest_distances_of_other_pairs_Å": {"Pd–Pd": 3.41}, "lowest_mixture_of_other_formulas": [{"formula": "PdBr3", "space_group": "C2/c", "share_of_atoms": 0.5, "formation_energy_eV_per_atom": -0.351, "structure_is_by_analogy": true}, {"formula": "PdS2Br", "space_group": "P2/m", "share_of_atoms": 0.5, "formation_energy_eV_per_atom": -0.304, "structure_is_by_analogy": true}], "energy_above_that_mixture_meV_per_atom": 28}, "notes_on_the_results": {"notes": ["DFT reaches this structure both by itself and after a learned potential has taken the relaxation's first steps. No distortion of lower symmetry was looked for, except any that an order of spins or orbitals brings, so the crystal may be unstable against one.", "Through its 3 Br, Pd shares edges with 2 Pd, and corners with 2 Pd (Pd–Br–Pd 86°). That count leaves out S.", "The strongest bonds, judged by their lengths, form chains, and the shortest contact between those is Pd–S at 3.14 Å.", "The formation energy is relative to fcc Pd (ferromagnetic in r²SCAN+rVV10, unlike the real metal; the moments lower that metal by about 10 meV per Pd atom), orthorhombic S₈ and solid Br₂.", "No moments survive from a start with parallel spins.", "The band gap is indirect, from the zone-boundary point k = (0.5, −0.5, 0) to a point near k = (0.42, 0.1, −0.51). The least direct gap lies at a point near k = (0.47, 0.13, −0.61). Here k is in the reciprocal axes of the conventional cell."]}, "run_times": {"relaxation_and_ground_state": ["r²SCAN+rVV10 single point (8 atoms, 60 k-points, spin-polarised): 11 s on 16 vCPUs (Intel Xeon).", "r²SCAN+rVV10 single point (8 atoms, 40 k-points, spin-polarised): 14 s on 4 vCPUs (Intel Xeon).", "r²SCAN+rVV10 relaxation, 5 runs (8 atoms): from 6 s (60 k-points, 2 steps) to 15 s (60 k-points, 9 steps) on 16 vCPUs (Intel Xeon), summing to 47 s.", "r²SCAN+rVV10 single point with band energies, 3 runs (8 atoms, 60 k-points): from 5 s (bands at 60 k-points) to 9 s (bands at 85 k-points) on 16 vCPUs (Intel Xeon), summing to 20 s.", "Together these used 22 vCPU-minutes."]}}